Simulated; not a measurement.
{"material": "amorphous Si₃₂Al₃₁B₃₁Zr₆ oxide", "family": "silicate glasses and oxynitrides", "design": {"base": "Si", "second": "Al", "second_percent": 31, "third": "B", "third_percent": 31, "fourth": "Zr", "fourth_percent": 6, "nitrogen": 0}, "nominal_atomic_percent": {"Al": 11.52, "B": 11.52, "O": 62.83, "Si": 11.9, "Zr": 2.23}, "method": "One cell of this glass, which learned potentials quenched from the melt and DFT then relaxed. One cell's values scatter about the glass's. Springs kept the hot anions from pairing. So fast a quench leaves more disorder than a real glass has, and the composition may really crystallise or unmix. VASP then calculated the cells in r²SCAN+rVV10 at one k-point, without spin. A cell counts as relaxed if no force is over 0.15 eV/Å. A learned potential proposes how the ions follow a strain or a field, and directions in which it slides are pinned. That can leave one cell's modulus a fifth too high. The moduli are Voigt's averages, an upper bound. Neighbours are counted within 1.32 times the cation's usual distance to its three nearest anions, and their means are over the cations. The mean bond length averages each kind of bond's median. The formation energy is from the elements' crystals and molecules, whose runs had their own cutoff and k-meshes, with no correction. The electrons' responses are plain r²SCAN's. The spectrum is of independent electrons on a finer mesh, with the empty bands raised by HSE06's shift. Tauc's line is fitted where α is 30,000 to 100,000 per cm, and no gap is given where it ends well below the cells' lowest transitions. The index is at 633 nm, from ε∞ in a finite field, with that spectrum's dispersion.", "check_against_measurements": {"summary": "Against measurements on dense films and bulk glasses of oxides and oxynitrides, this method's mean error, and its root-mean-square error in a change, were: density 1% low and 5% (45 cases); Young's modulus 18% low and 21% (29 cases); index 1% high and 3% (34 cases); dielectric constant κ 3% low and 37% (76 cases); Tauc gap 13% low and 23% (31 cases, and 1 with no value). Over amorphous materials of all sorts, they were 1% high and 2% for 50 bond lengths, and 1% high and 13% for 53 coordination numbers. No formation energy or thermal conductivity was compared.", "properties": {"density": {"bar": "met", "least_change_taken_as_resolved": "12%"}, "Young's modulus": {"bar": "missed, with an error in a change of 21% (23% among films), against a bar of 11% and 64% for predicting no change", "least_change_taken_as_resolved": "26%"}, "refractive index": {"bar": "missed, with an error in a change of 4.1% among films, against a bar of 3.5% and 19% for predicting no change", "least_change_taken_as_resolved": "7%"}, "dielectric constant κ": {"bar": "missed, with an error in a change of 37% (45% among films), against a bar of 15% and 90% for predicting no change", "least_change_taken_as_resolved": "57%"}, "Tauc gap": {"bar": "missed, with an error in a change of 23%, against a bar of 9% and 39% for predicting no change", "least_change_taken_as_resolved": "26%"}, "mean bond length": {"bar": "missed, with an error in a change of 2.7% among films, against a bar of 2% and 22% for predicting no change", "least_change_taken_as_resolved": "4%"}, "mean coordination number": {"bar": "missed, with an error in a change of 13% (15% among films), against a bar of 10% and 69% for predicting no change", "least_change_taken_as_resolved": "17%"}}}, "atoms_in_the_cell": {"Al": 12, "B": 12, "O": 64, "Si": 12, "Zr": 2}, "density_g_per_cm3": 2.41, "youngs_modulus_gpa": 60.046, "mean_coordination": 3.842, "mean_bond_length_angstrom": 1.642, "formation_energy_ev_per_atom": -2.928, "bulk_modulus_gpa": 35.085, "shear_modulus_gpa": 24.715, "failures": [], "structure_from_the_learned_potential": {"cubic_cell_side_angstrom": 11.228, "positions_angstrom": {"Al": [[9.058, 4.101, 6.972], [3.178, 2.594, 7.683], [6.54, 6.172, 6.95], [4.086, 3.167, 4.745], [1.819, 1.805, 10.206], [5.983, 10.818, 9.437], [2.993, 5.026, 3.162], [6.254, 3.15, 7.161], [7.192, 9.151, 7.559], [9.186, 6.821, 8.308], [10.281, 1.613, 8.432], [10.842, 0.097, 11.026]], "B": [[9.26, 10.977, 4.231], [3.535, 0.458, 9.231], [1.501, 9.464, 0.296], [2.586, 9.163, 5.026], [9.692, 9.217, 5.835], [7.805, 0.883, 7.947], [4.337, 8.56, 6.896], [4.589, 1.037, 2.537], [8.015, 9.39, 2.772], [1.957, 2.42, 1.929], [4.772, 1.161, 0.089], [1.994, 5.089, 6.037]], "O": [[10.27, 8.018, 8.837], [0.167, 1.296, 9.742], [6.688, 9.184, 9.509], [5.093, 5.863, 7.843], [7.406, 4.25, 3.662], [2.232, 10.47, 5.208], [10.161, 1.231, 0.916], [2.513, 6.451, 2.402], [2.009, 1.184, 2.443], [3.522, 8.571, 5.789], [3.103, 2.225, 5.911], [2.327, 3.314, 9.358], [2.704, 4.678, 4.943], [4.704, 4.544, 3.532], [2.422, 3.533, 2.516], [8.321, 10.588, 3.333], [10.507, 3.444, 2.338], [6.876, 11.063, 7.924], [4.241, 1.672, 3.725], [10.045, 7.412, 0.16], [2.936, 5.957, 9.366], [7.377, 4.57, 7.198], [2.542, 1.06, 8.513], [8.595, 9.49, 6.553], [1.241, 2.554, 0.652], [5.653, 8.81, 6.787], [8.935, 8.579, 2.199], [0.992, 8.572, 10.612], [6.275, 6.119, 5.213], [2.174, 8.981, 1.385], [9.037, 5.538, 9.48], [5.11, 7.145, 10.193], [8.807, 5.931, 1.883], [9.318, 1.075, 4.508], [5.636, 3.529, 5.505], [5.895, 0.726, 10.76], [10.511, 8.1, 6.024], [7.395, 7.505, 0.271], [4.82, 10.917, 2.575], [9.946, 3.398, 8.391], [9.672, 3.446, 5.454], [0.435, 5.156, 9.291], [10.239, 3.67, 10.99], [4.652, 1.712, 1.345], [4.846, 2.754, 8.039], [10.097, 10.063, 4.823], [6.705, 9.027, 2.774], [3.544, 1.096, 10.563], [10.74, 1.366, 6.814], [2.238, 4.417, 7.259], [4.336, 10.719, 8.904], [10.321, 6.016, 4.343], [0.545, 2.03, 4.594], [2.007, 8.476, 3.984], [7.618, 7.341, 7.73], [8.835, 0.773, 8.803], [5.426, 9.281, 0.51], [9.941, 9.937, 10.628], [7.599, 2.022, 7.214], [4.276, 8.341, 2.704], [1.091, 6.097, 6.049], [9.824, 5.782, 6.925], [1.273, 10.807, 0.142], [3.758, 8.087, 8.064]], "Si": [[5.3, 9.427, 2.134], [8.773, 7.343, 1.13], [10.612, 8.504, 10.318], [10.751, 2.7, 0.95], [10.373, 1.947, 5.372], [10.771, 6.547, 5.773], [10.207, 4.495, 9.632], [6.178, 8.214, 10.744], [1.944, 4.82, 8.89], [6.104, 4.753, 4.417], [2.688, 8.034, 2.582], [4.255, 6.772, 8.857]], "Zr": [[9.307, 4.696, 3.297], [2.19, 1.009, 4.454]]}}, "structure_relaxed_by_dft": {"cubic_cell_side_angstrom": 11.122, "positions_angstrom": {"Al": [[9.006, 4.132, 6.865], [3.213, 2.247, 7.706], [6.472, 6.154, 6.892], [3.915, 3.23, 4.769], [1.764, 1.547, 10.142], [6.053, 10.725, 9.463], [2.932, 5.033, 3.054], [6.19, 3.127, 7.087], [7.053, 9.079, 7.463], [9.134, 6.796, 8.226], [10.088, 1.592, 8.293], [10.664, 0.115, 10.871]], "B": [[9.168, 10.978, 4.033], [3.579, 0.241, 9.355], [1.587, 9.514, 0.208], [2.51, 9.062, 5.005], [9.52, 9.254, 5.735], [7.647, 0.852, 7.793], [4.168, 8.312, 6.867], [4.596, 1.079, 2.599], [7.994, 9.265, 2.716], [1.955, 2.386, 1.875], [4.853, 1.222, 0.16], [1.911, 5.191, 5.917]], "O": [[10.255, 7.955, 8.748], [0.07, 1.277, 9.588], [6.773, 9.101, 9.439], [5.119, 5.738, 7.881], [7.285, 4.175, 3.674], [2.209, 10.359, 5.324], [10.06, 1.184, 0.951], [2.413, 6.469, 2.307], [2.04, 1.145, 2.395], [3.394, 8.345, 5.726], [2.995, 2.199, 5.944], [2.222, 3.073, 9.064], [2.616, 4.661, 4.846], [4.621, 4.585, 3.472], [2.405, 3.516, 2.431], [8.31, 10.541, 3.085], [10.485, 3.409, 2.353], [6.675, 10.964, 7.812], [4.178, 1.716, 3.77], [10.096, 7.266, 0.184], [3.005, 5.656, 9.464], [7.325, 4.543, 7.087], [2.583, 0.74, 8.554], [8.399, 9.528, 6.42], [1.221, 2.502, 0.599], [5.492, 8.576, 6.826], [8.895, 8.402, 2.191], [1.081, 8.58, 10.466], [6.187, 6.136, 5.164], [2.239, 9.099, 1.326], [8.953, 5.52, 9.392], [5.051, 7.151, 10.15], [8.718, 5.743, 1.781], [9.227, 1.191, 4.277], [5.467, 3.597, 5.513], [5.984, 0.832, 10.692], [10.326, 8.141, 5.957], [7.411, 7.383, 0.228], [4.815, 10.843, 2.649], [9.817, 3.377, 8.283], [9.633, 3.484, 5.356], [0.459, 5.029, 9.315], [10.031, 3.588, 10.91], [4.739, 1.759, 1.421], [4.864, 2.555, 8.009], [9.958, 10.089, 4.727], [6.689, 8.897, 2.867], [3.609, 1.076, 10.564], [10.534, 1.314, 6.677], [2.13, 4.654, 7.162], [4.378, 10.362, 9.156], [9.993, 6.095, 4.259], [0.588, 2.029, 4.523], [1.938, 8.541, 3.864], [7.589, 7.31, 7.615], [8.651, 0.732, 8.7], [5.54, 9.259, 0.565], [9.856, 9.777, 10.616], [7.513, 1.972, 7.021], [4.25, 8.268, 2.665], [1.039, 6.211, 5.736], [9.788, 5.777, 6.854], [1.323, 10.868, 11.077], [3.544, 7.798, 7.997]], "Si": [[5.316, 9.361, 2.188], [8.772, 7.186, 1.099], [10.595, 8.393, 10.24], [10.644, 2.661, 0.955], [10.278, 1.963, 5.242], [10.596, 6.604, 5.642], [10.087, 4.434, 9.565], [6.197, 8.155, 10.661], [1.934, 4.673, 8.794], [5.987, 4.761, 4.384], [2.653, 8.047, 2.497], [4.202, 6.598, 8.874]], "Zr": [[9.182, 4.597, 3.28], [2.192, 0.949, 4.422]]}}, "run_times": ["melt and quench on the learned potential PET-MAD-S 1.6 (with VASP's single points, to correct its pressure), 6 runs (97 to 102 atoms): 6,254 to 8,025 s each on 4 vCPUs (AMD EPYC).", "r²SCAN+rVV10 relaxation in VASP, 6 runs (97 to 102 atoms): 274 to 536 s each on 16 vCPUs (AMD EPYC, Intel Xeon).", "r²SCAN response to a field in VASP, 4 runs (97 to 102 atoms): 743 to 1,811 s each on 16 vCPUs (AMD EPYC, Intel Xeon).", "r²SCAN+rVV10 force constants in VASP, 4 runs (97 to 102 atoms): 414 to 697 s each on 16 vCPUs (AMD EPYC).", "r²SCAN+rVV10 elastic constants in VASP, 6 runs (97 to 102 atoms): 563 to 1,054 s each on 16 vCPUs (AMD EPYC, Intel Xeon).", "HSE06 levels in VASP, 4 runs (97 to 102 atoms): 105 to 216 s each on 16 vCPUs (AMD EPYC, Intel Xeon).", "r²SCAN optical spectrum in VASP, 4 runs (97 to 102 atoms): 420 to 708 s each on 16 vCPUs (AMD EPYC, Intel Xeon)."]}